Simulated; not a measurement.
{"formula": "Cu6AuGe2", "space_group": "Immm", "property": "plasma frequency and Fermi velocity", "method": {"name": "r²SCAN", "program": "The DFT code and BoltzTraP2 26.3.1", "known_error": "In our tests on 28 metals, its plasma frequencies missed the measured ones by 13% in the median and were mostly too high, most of all in the magnets Fe and FeSn, at 1.7 and 2.6 times the measured."}, "notes": ["BoltzTraP2 interpolated the bands from 290 irreducible k-points. The sums over the Fermi surface are at 300 K, without spin–orbit coupling. The plasma frequency is Drude's, unscreened. All electrons are taken to have one mean free path λ, which isn't calculated. Correlations that make electrons heavier are left out."], "values": {"plasma_frequency_eV": 5.46, "rms_fermi_velocity_1e5_m_per_s": 7.92, "resistivity_times_mean_free_path_1e-16_ohm_m2": 13.7, "lowest_plasma_frequency_eV": 5.1, "highest_plasma_frequency_eV": 5.93, "resistivity_times_mean_free_path_along_best_axis_1e-16_ohm_m2": 11.0, "resistivity_times_mean_free_path_along_worst_axis_1e-16_ohm_m2": 16.5}, "structure": {"cell": {"a": 2.755, "b": 7.054, "c": 12.4}, "sites": [["Cu", "4g", 0, 0.3298, 0], ["Cu", "8l", 0, 0.1751, 0.174], ["Au", "2b", 0, 0.5, 0.5], ["Ge", "4i", 0, 0, 0.3475]], "relaxed_in": "r²SCAN", "starting_structure": "a calculated one from the Alexandria database"}, "ground_state": {"method": "r²SCAN", "program": "dft", "energy_above_hull_meV_per_atom": 116, "magnetic_order": "none"}, "notes_on_the_results": {"notes": ["The plasma frequency is 5.93 eV along a, 5.32 along b and 5.10 along c, with a root mean square of 5.46. On their own k-mesh, these sums have 0.24 states per eV and atom at the Fermi level.", "The resistivity times λ is 11.0 × 10⁻¹⁶ Ω m² along a, 14.8 along b and 16.5 along c, with a harmonic mean of 13.7."]}, "run_times": {"this_property": ["r²SCAN single point with band energies, 3 runs (9 atoms, 480 k-points): from 5 s (bands at 123 k-points) to 10 s (bands at 290 k-points) on 16 vCPUs, summing to 23 s.", "BoltzTraP2, band interpolation and Boltzmann transport, 2 runs (9 atoms, 4 bands): 8 s (290 irreducible k-points) and 11 s (123 irreducible k-points) on 4 vCPUs (AMD EPYC).", "Together these used 7.4 vCPU-minutes."]}}